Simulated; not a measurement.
{"formula": "La3Cu2Al4", "space_group": "C2/m", "property": "relaxed structure and formation energy", "method": {"name": "r²SCAN", "program": "dft", "known_error": "On alloys and other crystals with few anions or none in our tests, it missed measured formation enthalpies by 0.05 eV per atom and volumes by 1.5% on average. Its competing phases and elements may have used any of our builds. Put on one zero, their energies agreed within 0.13 meV per atom in nine of ten, but about one magnetic run in fifty ended in another state."}, "notes": ["The hull is built from a list of measured and predicted phases of these elements, in the same method. Most of those were relaxed by a learned potential and then loosely by DFT, which in a few left the potential's cell as it was.", "In our tests the cohesive energies of 22 transition metals missed by 0.4 eV per atom on average, and a compound carries its elements' errors in proportion.", "The states at the Fermi level are averaged over about 0.1 eV.", "A label such as La1 counts that element's sites, in the structure's order.", "The formation energy is relative to double hcp La, fcc Cu and fcc Al.", "Our list of phases has no other structure of this formula, so none was compared."], "structure": {"cell": {"a": 10.745, "b": 4.572, "c": 8.613, "beta": 100.34}, "sites": [["La", "2a", 0, 0, 0], ["La", "4i", 0.3855, 0, 0.3013], ["Cu", "4i", 0.3188, 0, 0.6481], ["Al", "4i", 0.1104, 0, 0.4274], ["Al", "4i", 0.2802, 0, 0.9204]], "relaxed_in": "r²SCAN", "before_relaxation": {"source": "a calculated one from the Alexandria database", "space_group": "C2/m", "cell": {"a": 10.769, "b": 4.589, "c": 8.635, "beta": 101.61}, "sites": [["La", "2a", 0, 0, 0], ["La", "4i", 0.3808, 0, 0.3049], ["Cu", "4i", 0.3226, 0, 0.6521], ["Al", "4i", 0.1069, 0, 0.4239], ["Al", "4i", 0.2795, 0, 0.9229]]}}, "values": {"formation_energy_eV_per_atom": -0.372, "energy_above_hull_meV_per_atom": 78, "cohesive_energy_eV_per_atom": 4.14, "band_gap_eV": 0.0, "states_at_fermi_level_per_eV_per_atom": 0.64, "unenhanced_sommerfeld_coefficient_mJ_per_K2_per_mol_of_atoms": 1.51, "density_g_per_cm3": 5.2, "volume_Å3_per_atom": 23.12, "magnetic_order": "none", "dimensions_of_bonding": 3, "is_polar": false, "nearest_neighbours_Å": {"Cu–Al": 2.45, "La–Cu": 3.13, "La–Al": 3.21}, "neighbours": {"La1": "8 Al (2 at 3.21, 4 at 3.27 and 2 at 3.66 Å) and 4 La at 3.82 Å", "La2": "4 Cu (1 at 3.13, 1 at 3.19 and 2 at 3.25 Å), 8 Al at 3.26 to 3.36 Å and 3 La (2 at 3.82 and 1 at 3.84 Å)", "Cu": "4 Al (1 at 2.45, 2 at 2.53 and 1 at 2.66 Å) and 4 La (1 at 3.13, 1 at 3.19 and 2 at 3.25 Å)", "Al1": "3 Cu (2 at 2.53 and 1 at 2.66 Å), 1 Al at 2.87 Å and 6 La at 3.26 to 3.66 Å", "Al2": "1 Cu at 2.45 Å, 2 Al at 2.80 Å and 6 La (1 at 3.21, 3 at 3.27 and 2 at 3.29 Å)"}, "shortest_distances_of_other_pairs_Å": {"Cu–Cu": 3.54}, "lowest_mixture_of_other_formulas": [{"formula": "LaAl", "space_group": "Cmcm", "share_of_atoms": 0.444, "formation_energy_eV_per_atom": -0.466, "structure_is_from": "the Materials Project"}, {"formula": "La2Cu5Al5", "space_group": "Pmmm", "share_of_atoms": 0.444, "formation_energy_eV_per_atom": -0.451, "structure_is_from": "Alexandria"}, {"formula": "LaCuAl", "space_group": "Pnma", "share_of_atoms": 0.111, "formation_energy_eV_per_atom": -0.386, "structure_is_by_analogy": true}], "energy_above_that_mixture_meV_per_atom": 78}, "notes_on_the_results": {"notes": ["DFT reaches this structure both by itself and after a learned potential has taken the relaxation's first steps. No distortion of lower symmetry was looked for, except any that an order of spins or orbitals brings, so the crystal may be unstable against one.", "No lower state came from starting with parallel or opposed spins."]}, "run_times": {"relaxation_and_ground_state": ["The learned potential PET-MAD, first guess at the structure, which DFT may not use (9 atoms): 18 s on 4 vCPUs (AMD EPYC).", "r²SCAN single point, 4 runs (9 atoms): from 13 s (192 k-points, light settings) to 25 s (50 k-points, spin-polarised) on 4 vCPUs, summing to 74 s.", "r²SCAN single point, 10 runs: from 9 s (9 atoms, 180 k-points, spin-polarised, light settings) to 31 s (18 atoms, 96 k-points, spin-polarised, light settings) on 16 vCPUs, summing to 2.6 min.", "r²SCAN relaxation (9 atoms, 192 k-points, 8 steps): 18 s on 16 vCPUs (Intel Xeon).", "r²SCAN relaxation (9 atoms, 72 k-points, 3 steps): 14 s on 4 vCPUs (Intel Xeon).", "r²SCAN single point with band energies (9 atoms, 240 k-points, bands at 324 k-points): 15 s on 16 vCPUs (AMD EPYC).", "Together these used 58 vCPU-minutes."]}}